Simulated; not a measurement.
{"formula": "VCo3Ni12", "space_group": "P4/mmm", "property": "magnetocrystalline anisotropy and orbital moments", "method": {"name": "r²SCAN with spin–orbit coupling, in the projected form, by second variation, summed by tetrahedra, without the spins' canting", "program": "dft", "known_error": "On 20 ferromagnetic metals in our tests, given their measured structures and orders, it had the measured easy direction for 16 and the anisotropy constant within a factor of two for 10, but another order can reverse its sign. r²SCAN has no unique form for spins that can tilt. On 60 random magnets with small cells, in the DFT code but with smearing, older PAW data and coarser k-meshes, the spin–orbit part in its multicollinear form, which we trust less, differed from the projected form's by a median of 21%, and had the other sign for 6."}, "notes": ["These values belong to the calculated collinear order, which may well not be the real one, and another order would have others.", "The anisotropy is for 0 K, and includes the dipolar energy. We haven't tested the orbital moments against measurements.", "The remaining notes are on the crystal's structure and ground state.", "r²SCAN puts the magnetic metals Cr, Fe and Co too low in energy beside many of their compounds, so one that has been made can seem unstable, most of all where that element is among its competing phases.", "r²SCAN can give a metal moments that are too large, or that the real one lacks, and can choose the wrong order."], "caution": "Some of these results are doubtful; see the notes after them.", "structure": {"cell": {"a": 3.499, "c": 14.013}, "sites": [["V", "1a", 0, 0, 0], ["Co", "1b", 0, 0, 0.5], ["Co", "2g", 0, 0, 0.2525], ["Ni", "1c", 0.5, 0.5, 0], ["Ni", "1d", 0.5, 0.5, 0.5], ["Ni", "2h", 0.5, 0.5, 0.2503], ["Ni", "4i", 0, 0.5, 0.125], ["Ni", "4i", 0, 0.5, 0.3758]], "relaxed_in": "r²SCAN", "starting_structure": "a calculated one from the Alexandria database"}, "values": {"anisotropy_constant_MJ_per_m3": -0.37, "anisotropy_energy_meV_per_magnetic_atom": -0.039, "easy_plane_at_right_angles_to": "c", "direction_is_clear_of_the_k_point_error": true, "orbital_moments_μB": {"spins along c": {"Co1": 0.078, "Co2": 0.077, "Ni2": 0.052, "Ni3": 0.054, "Ni4": 0.029, "Ni5": 0.048}, "spins along a": {"Co1": 0.079, "Co2": 0.081, "Ni2": 0.045, "Ni3": 0.049, "Ni4": 0.027, "Ni5": 0.052}}}, "ground_state": {"method": "r²SCAN", "program": "dft", "energy_above_hull_meV_per_atom": 34, "magnetic_order": "antiferromagnetic", "kind_of_order_is_decided_in_this_method": false}, "notes_on_the_results": {"notes": ["In the calculated order, spins are parallel out to 7.00 Å, and opposed in all of the Ni3–Ni3 pairs at 7.02 Å and in all of the Co2–Co2 pairs at 7.08 Å. That leaves out the Ni atoms with smaller moments. An element's sites are numbered as they come in the structure. The real crystal's pattern can be another.", "Spin–orbit coupling is added to the collinear state by second variation. In r²SCAN the spin moments within atomic spheres are Co1 ±2.14, Co2 ±2.11, Ni2 ±0.76, Ni3 ±0.77, Ni4 ±0.48, Ni5 ±0.80 μB. The magnetic atoms are taken to be those of Co1, Co2, Ni2, Ni3 and Ni5.", "The spins lie in the plane at right angles to c. Along c they cost 0.0394 meV per magnetic atom more, so K = −0.368 MJ/m³, to within about 0.079 from the k-points and how they are summed.", "In meV per magnetic atom, the energy along a less that along c is made of −0.0030 from spin–orbit coupling in second variation with smearing, +0.0035 from removing the smearing and −0.0399 from the dipolar fields between the atoms (without a sample's shape). Half the change in each element's spin–orbit energy is V +0.0017, Co −0.0252, Ni +0.0192. That splits what two elements cause together equally between them, and would add up to the first part if second order were exact. The shares leave out what removing the smearing adds, so they are at best a rough guide to which element causes the anisotropy.", "Orbital moments are means over a site's atoms, projected on orthogonalised (Löwdin) atomic orbitals, in second variation, and positive where parallel to the atom's spin.", "The elements' parts nearly cancel, so second variation may be far off a self-consistent result.", "The dipolar part is summed over the spin density of the run without spin–orbit coupling. It leaves out each atom's field on itself, taking an atom to be all the points that lie nearest to it.", "In its projected form, r²SCAN sees the spin density only along the direction that is being tested, so a tilt of the spins away from that direction has no exchange field. Symmetry lets the spins cant when they lie along some of these directions. The projected form leaves out the energy of that canting, which can exceed the whole anisotropy, and reverse its sign.", "The finest k-mesh has 1,296 points. The directions' energies are summed on it by tetrahedra, which have no smearing but converge more slowly with the k-mesh. The density, the spin and orbital moments and the elements' shares have a Gaussian smearing of 0.1 eV. The PAW data and the cutoff, of 561 eV, are the defaults of the DFT code.", "The remaining notes are on the crystal's structure and ground state.", "The magnetic order is undecided, since the lowest states are too close to rank with confidence."]}, "run_times": {"this_property": ["r²SCAN single point (32 atoms, 162 k-points, spin-polarised): 48 s on 16 vCPUs (Intel Xeon).", "NumPy and SciPy, dipolar sum over the spin density: 9 s on 16 vCPUs (Intel Xeon).", "r²SCAN single point with force-theorem magnetic anisotropy, continued from the converged state, 2 runs (32 atoms, 162 k-points, spin-polarised): 2.9 min and 10 min (1,296-point k-mesh for the non-self-consistent bands) on 16 vCPUs (Intel Xeon).", "Together these used 3.7 vCPU-hours."]}}